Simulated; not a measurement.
{"formula": "MoCr2Ge", "space_group": "Ama2", "property": "magnetic moments under pressure", "method": {"name": "r²SCAN, from cells of slightly less and more volume with the shape and atoms relaxed, at 0 K", "program": "dft", "known_error": "In our tests of r²SCAN on three strongly magnetic metals, the net moment's fall with pressure was within 12% of the measured one in two of them, but three times too small in YFe₂, and in 29 crystals whose d ln m/d ln V was 1 or more, another meta-GGA found no magnetic order in half, and typically differed by a factor of two in the rest."}, "notes": ["r²SCAN can give V, Cr or Mn moments that are too large, or that the real metal lacks, and may then make it far too soft. In one test, on ten metals in which a third or more of the atoms were of those elements and had at least 1 μB, three bulk moduli were 24 to 43% below the measured ones, and the rest within 18%.", "The remaining notes are on the crystal's structure and ground state.", "r²SCAN puts the magnetic metals Cr, Fe and Co too low in energy beside many of their compounds, so one that has been made can seem unstable, most of all where that element is among its competing phases.", "A non-collinear magnetic order, of which none was calculated, may be lower.", "r²SCAN can give a metal moments that are too large, or that the real one lacks, and can choose the wrong order."], "caution": "The crystal's structure or ground state is in some doubt; see the notes after the results.", "values": {"log_moment_slope_with_log_volume": 3.81, "hydrostatic_bulk_modulus_GPa": 139}, "structure": {"cell": {"a": 4.734, "b": 6.745, "c": 6.791}, "sites": [["Mo", "4b", 0.25, 0.1235, 0], ["Cr", "4a", 0, 0, 0.3722], ["Cr", "4b", 0.25, 0.372, 0.2491], ["Ge", "4b", 0.25, 0.2425, 0.625]], "relaxed_in": "r²SCAN", "starting_structure": "a calculated one from the Open Quantum Materials Database"}, "ground_state": {"method": "r²SCAN", "program": "dft", "energy_above_hull_meV_per_atom": 78, "magnetic_order": "antiferromagnetic"}, "notes_on_the_results": {"notes": ["With 2% less and more volume (steps of 0.02 in ln V), and the shape and atoms relaxed, in the same magnetic order, the pressure changes by +2.93 and −2.64 GPa, which is a bulk modulus of 139 GPa. Each 1% of volume changes a by 0.31%, b by 0.32% and c by 0.37%.", "The integral of the spin density's size, which is 1.18 μB per atom, changes by −7.89% when squeezed and by +7.37% when stretched, so d ln m/d ln V is 3.81.", "The remaining notes are on the crystal's structure and ground state.", "In its magnetic order, a distortion strains the crystal by up to 0.3% and shifts atoms by up to 0.04 Å, which is averaged out in the structure that is given."]}, "run_times": {"this_property": ["r²SCAN relaxation in a fixed cell, 7 runs (8 atoms, 864 k-points, spin-polarised): from 94 s (3 steps) to 2.5 min (4 steps) on 16 vCPUs (AMD EPYC), summing to 14 min."]}}